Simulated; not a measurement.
{"formula": "Cd5OS4", "space_group": "I-4m2", "property": "second-order optical susceptibility", "method": {"name": "r²SCAN perturbation theory to third order, for the electrons at low frequency with the ions held", "program": "The DFT code, with our own scripts for the figures over directions", "known_error": "In our tests on CdTe, ZnGeP₂, GaAs and ZnO, whose gaps in r²SCAN are under 1.5 eV, the largest entries were 1.2, 1.2, 1.35 and 3.2 times those measured with infrared light (ZnO's by Zu et al., arXiv:2304.14532), and a smaller entry was far rougher."}, "notes": ["The response has local fields but no excitons, and keeps r²SCAN's own gap, which is about 1.2 eV on its k-mesh, though a mesh can miss the band edges.", "d is half of χ⁽²⁾, in Voigt's notation with x, y and z along a, b and c. Symmetry, and Kleinman's at low frequency, gives the entries that aren't listed, and all change sign in the inverted crystal.", "A powder's d is Kurtz and Perry's root mean square over orientations, which ignores phase matching. The largest d is a size, without its sign.", "Miller's ratio is the powder's d over the cube of the mean linear susceptibility.", "The remaining notes are on the crystal's structure and ground state.", "The gap of an oxide of Zn, Cd, In or tetravalent Sn in r²SCAN is often half the real one."], "values": {"powder_d_pm_per_V": 2.2, "largest_d_with_pump_and_harmonic_polarised_alike_pm_per_V": 3.01, "light_polarised_for_that_d": "at θ = 55° from z and φ = 0° from x", "d_pm_per_V": {"d31": -2.61}, "refractive_indices_for_light_polarised": {"across c": 2.381, "along c": 2.41}, "miller_ratio_pm_per_V": 0.021}, "structure": {"cell": {"a": 4.093, "c": 27.639}, "sites": [["Cd", "2a", 0, 0, 0], ["Cd", "4e", 0, 0, 0.2165], ["Cd", "4e", 0, 0, 0.3913], ["O", "2c", 0, 0.5, 0.25], ["S", "4f", 0, 0.5, 0.0543], ["S", "4f", 0, 0.5, 0.6627]], "relaxed_in": "r²SCAN", "starting_structure": "a calculated one, made by putting other elements into a structure from the Materials Project or the Crystallography Open Database and relaxing it with the learned potential PET-OMat"}, "ground_state": {"method": "r²SCAN", "program": "dft", "energy_above_hull_meV_per_atom": 48, "magnetic_order": "none"}, "run_times": {"this_property": ["r²SCAN DFPT Raman tensors and χ⁽²⁾ with their ground state (10 atoms, 49 k-points, 392-point k-mesh for the density and further k-points of its own for the field's response): 12 min on 16 vCPUs (AMD EPYC)."]}}